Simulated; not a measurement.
{"guest": "Sc", "face": "γ-TiAl(110)", "about": "Sc in place of Ti, from the face inwards. That bears on whether it gathers at the face of a growing film of TiAl, or is buried in it. The face was cut from the crystal with a = 2.81, c = 4.06 Å, with Al outermost. Its indices are those of the usual four-atom cell, whose a is √2 times that one. In r²SCAN+rVV10 a thinner clean slab has a lower magnetic state, which isn't used.", "method": "Plane-wave PAW DFT in VASP 6.6.1, with its usual datasets at 450 eV. rev-vdW-DF2 made the structures, from the proposals of the learned potential PET-MAD. RPBE, BEEF-vdW and r²SCAN+rVV10 are single points on those, with all lengths scaled to each one's own lattice. The face is an ideal one, in a small cell with no other defect, and energies are electronic unless they say otherwise. The slab is Al30Ti24, 11.2 Å thick with its lowest 18 atoms held, in a cell of 0.68 nm² by 24.7 Å. Its k-mesh is 3×3 for structures and 4×4 shifted for energies, which are extrapolated from a Gaussian smearing of 0.2 eV, and have a dipole correction. The slab's runs have no spin, and each state was tested for a magnet from one start in rev-vdW-DF2. Against rev-vdW-DF2's, lengths are +1.2% in RPBE, +0.4% in BEEF-vdW, +0.0% in r²SCAN+rVV10. The guest is counted from solid Sc, and the atom that it replaces from solid Ti, which needn't be in equilibrium with this compound.", "search": "One Ti atom was replaced in each of 2 of its planes. At each site, PET-MAD relaxed 32 starts up to 1.5 Å off the site, and DFT the lowest one or two that stayed within 2.4 Å of it and left the other atoms on theirs. Any structure in which whole planes of the film had slid was set aside, even if lower, since these values are for the unfaulted film. The guest may be lower between the atoms, on top of the face, or where a neighbour has filled the site, none of which is sought here, and nor is any barrier.", "known_errors": ["Our check against measurements, mostly quoted ones, had only lone atoms in pure metals, with no halogen and only two on a lattice site. It added the interstitials' zero-point energies. For the deepest H's energy against the enthalpy of solution in the bulk, in 14 cases (H), rev-vdW-DF2 was off by a mean 0.11 eV (24% of their mean size), and by 21% in the changes between them, which met our mark. The first figure is 42% in RPBE, 52% in BEEF-vdW and 23% in r²SCAN+rVV10. For the face's state against the deepest, beside the enthalpy of segregation, in 15 cases (C, S, Si and H), rev-vdW-DF2 was off by a mean 0.29 eV (23% of their mean size), and by 56% in the changes between them, which missed our mark. The first figure is 25% in RPBE, 25% in BEEF-vdW and 30% in r²SCAN+rVV10. Those on a lattice site were off by 0.70 eV (50%) and 0.75 eV (79%), against measurements that we had marked beforehand as weak.", "In random samples, the differences between a case's states and tops moved by a mean 0.01 eV (1% of their mean size) and at most 0.10 eV, in 174 cases, with two more k-points each way in rev-vdW-DF2. Lone atoms' formation energies then moved by a mean 0.01 eV (1% of their mean size) and at most 0.14 eV, in 171 cases. The Bader charges' grid wasn't tested.", "Our DFT code, a second code with its own datasets, differed on the energies between states and tops by a mean 0.02 eV (1% of their mean size) and at most 0.14 eV, in 122 cases, and in r²SCAN+rVV10 by a mean 0.02 eV (1% of their mean size) and at most 0.15 eV, in 122 cases. It didn't repeat the formation energies.", "On lattice sites, a larger slab moved those differences in rev-vdW-DF2 by a mean 0.11 eV (13% of their mean size) and at most 0.53 eV, in 18 cases, and the formation energies by a mean 0.09 eV (5% of their mean size) and at most 0.59 eV, in 20 cases.", "Between the atoms, a larger slab moved those differences in rev-vdW-DF2 by a mean 0.08 eV (4% of their mean size) and at most 0.37 eV, in 9 cases, and the formation energies by a mean 0.05 eV (4% of their mean size) and at most 0.20 eV, in 9 cases.", "With three times the starts, on the same potential, 1 of 119 states and 1 of 15 tops were new or over 0.05 eV lower."], "sites": [{"site_under_the_outermost_atoms_Å": 1.3, "the_guest_lies": "in the site", "formation_energy_eV": {"rev-vdW-DF2": 0.03, "RPBE": 0.1, "BEEF-vdW": 0.07, "r²SCAN+rVV10": 0.12, "range": "0.09 eV, of values near zero", "signs": "too near zero to tell"}, "energy_over_that_at_4.2_Å_eV": {"rev-vdW-DF2": -0.19, "RPBE": -0.18, "BEEF-vdW": -0.18, "r²SCAN+rVV10": -0.2, "range": "0.02 eV, 11% of their mean size", "signs": "agree"}, "in_rev-vdW-DF2": {"move_off_the_site_Å": 0.17, "height_over_the_clean_face's_outermost_atoms_Å": -1.14, "nearest_neighbours_Å": {"Ti": [2.85, 2.85, 3.02], "Al": [2.86, 2.86, 2.86, 2.86, 2.94, 2.95, 2.95, 2.95]}, "bader_charge_e": 1.07, "largest_move_of_a_film_atom_Å": 0.15, "it_and_its_neighbours_Å": "Sc 0.00 0.00 -1.14; Ti 0.93 -2.69 -1.24; Ti -0.93 2.69 -1.24; Al 1.56 2.07 0.06; Al -1.56 -2.07 0.06; Al 2.51 -0.66 0.07; Al -2.51 0.66 0.07; Al 1.46 2.00 -2.74; Al -1.46 -2.00 -2.74; Al -2.39 0.68 -2.73; Al 2.39 -0.68 -2.73; Ti 0.00 0.00 -4.16"}}, {"site_under_the_outermost_atoms_Å": 4.2, "the_guest_lies": "in the site", "formation_energy_eV": {"rev-vdW-DF2": 0.22, "RPBE": 0.28, "BEEF-vdW": 0.26, "r²SCAN+rVV10": 0.32, "range": "0.10 eV, 37% of their mean size", "signs": "agree"}, "in_rev-vdW-DF2": {"move_off_the_site_Å": 0.04, "height_over_the_clean_face's_outermost_atoms_Å": -4.11, "nearest_neighbours_Å": {"Ti": [2.85, 2.85, 2.85, 2.91], "Al": [2.88, 2.88, 2.88, 2.88, 2.89, 2.89, 2.89, 2.89]}, "bader_charge_e": 1.04, "largest_move_of_a_film_atom_Å": 0.11, "it_and_its_neighbours_Å": "Sc 0.00 0.00 -4.11; Ti 0.93 -2.69 -4.12; Ti -0.93 2.69 -4.12; Ti 0.00 0.00 -6.97; Al 1.47 2.02 -5.55; Al -1.47 -2.02 -5.55; Al -2.40 0.68 -5.55; Al 2.41 -0.68 -5.55; Al -1.48 -2.02 -2.67; Al 2.41 -0.67 -2.67; Al 1.48 2.02 -2.67; Al -2.41 0.68 -2.67; Ti 0.00 0.00 -1.20"}}], "run_times": ["rev-vdW-DF2 single points on a crystal at several volumes in VASP, 3 runs (2 atoms): 267 to 539 s each on 16 vCPUs (AMD EPYC, Intel Xeon).", "RPBE single points on a crystal at several volumes in VASP, 3 runs (2 atoms): 44 to 63 s each on 16 vCPUs (AMD EPYC).", "BEEF-vdW single points on a crystal at several volumes in VASP, 3 runs (2 atoms): 256 to 589 s each on 16 vCPUs (AMD EPYC, Intel Xeon).", "r²SCAN+rVV10 single points on a crystal at several volumes in VASP, 3 runs (2 atoms): 143 to 231 s each on 16 vCPUs (AMD EPYC).", "a search with the learned potential PET-MAD, 3 runs (54 atoms): 37 to 46 s each on 16 vCPUs (AMD EPYC, Intel Xeon).", "rev-vdW-DF2 relaxation of a slab in VASP, with the learned potential PET-MAD choosing the steps, 4 runs (54 atoms): 562 to 1,822 s each on 16 vCPUs (AMD EPYC, Intel Xeon).", "rev-vdW-DF2 single point on a slab in VASP, with Bader's charges by critic2, 3 runs (54 atoms): 651 to 2,021 s each on 16 vCPUs (AMD EPYC).", "RPBE, BEEF-vdW and r²SCAN+rVV10 single points on a slab in VASP, 3 runs (54 atoms): 2,292 to 11,334 s each on 16 vCPUs (AMD EPYC, Intel Xeon).", "rev-vdW-DF2 test for spin in VASP, 3 runs (54 atoms): 1,442 to 7,253 s each on 16 vCPUs (AMD EPYC)."]}